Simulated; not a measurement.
{"formula": "Sn5Te4Se", "space_group": "I4/mmm", "property": "band gap", "method": {"name": "HSE06, without phonons or spin–orbit coupling, but for the values that name the coupling", "program": "dft", "known_error": "In our tests HSE06 closed several narrow gaps, of up to 0.3 eV, and an optical one of 0.75 eV. A zero can also be false where the real crystal has a lower symmetry."}, "notes": ["The calculation keeps the crystal's symmetry, so it could miss a gap that needs orbitals or charges to order, or atoms to pair.", "The change that spin–orbit coupling makes to the gap is from HSE06 made self-consistent with it.", "A gap that the coupling opens usually lies between inverted bands."], "caution": "The crystal's structure or ground state is in some doubt; see the notes after the results.", "values": {"band_gap_eV": 0.0, "band_gap_with_spin_orbit_eV": 0.11}, "structure": {"cell": {"a": 4.433, "c": 31.322}, "sites": [["Sn", "2a", 0, 0, 0], ["Sn", "4e", 0, 0, 0.2007], ["Sn", "4e", 0, 0, 0.4044], ["Te", "4e", 0, 0, 0.0998], ["Te", "4e", 0, 0, 0.3014], ["Se", "2b", 0, 0, 0.5]], "relaxed_in": "r²SCAN+rVV10", "starting_structure": "a calculated one from the Alexandria database"}, "ground_state": {"method": "r²SCAN+rVV10", "program": "dft", "energy_above_hull_meV_per_atom": 24, "band_gap_eV": 0.0, "band_gap_with_spin_orbit_eV": 0.0, "magnetic_order": "none"}, "notes_on_the_results": {"notes": ["The bands touch, cross or nearly do, so any gap is under 0.05 eV.", "The band edges aren't followed once the gap has closed, so how far the bands overlap or have crossed is unknown.", "The remaining notes are on the crystal's structure and ground state.", "The ground state's bands, in r²SCAN+rVV10, touch or overlap only slightly, and that functional can close a real gap."]}, "run_times": {"this_property": ["HSE06 single point with band energies (10 atoms, 49 k-points, bands at 8 k-points): 27 s on 16 vCPUs (AMD EPYC).", "HSE06+SOC single point with band energies, 6 runs (10 atoms, 49 k-points): from 1.7 min (bands at 3 k-points) to 2.5 min (bands at 14 k-points) on 32 vCPUs (AMD EPYC), summing to 12 min.", "Together these used 6.6 vCPU-hours."]}}